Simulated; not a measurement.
{"formula": "Bi3SbTe6", "space_group": "R-3m", "property": "Bader charges", "method": {"name": "r²SCAN+rVV10, with Bader's analysis of the density", "program": "our DFT code", "known_error": "In our tests on over 100 crystals, our DFT code's and VASP's mean charges of an element differed by 0.01 e in the median, and by about 0.3 e at most, in perchlorates, where our DFT code's match a calculation with all the electrons."}, "notes": ["Sites are numbered by element in the order of the structure's list, and are given only where an element's atoms differ by 0.05 e or more.", "A Bader charge is not an oxidation state: in a salt it's usually smaller, and in an alloy it also counts how the atoms share the space.", "Our own script averages the atoms' charges, and gives any maximum of the density on a bond between two like atoms of a non-metal or metalloid to those atoms.", "The values leave out spin–orbit coupling.", "The remaining notes are on the crystal's structure and ground state.", "The ground state's band edges weren't searched for again with spin–orbit coupling, so its gap with that may be too wide. The ground state's two gaps alone don't show whether spin–orbit coupling has inverted the bands.", "Without spin–orbit coupling, the gap in r²SCAN+rVV10 of a compound of Pb, Bi or Po can be far wider than the real one, as it is in PbTe and Bi₂Te₃.", "With spin–orbit coupling a gap in r²SCAN+rVV10 is usually too narrow, unless the bands are inverted, so it needn't be nearer the real one than the gap without."], "structure": {"cell": {"a": 8.737, "c": 31.327}, "sites": [["Bi", "18h", 0.1659, 0.8341, 0.7316], ["Sb", "6c", 0, 0, 0.3972], ["Te", "3a", 0, 0, 0], ["Te", "6c", 0, 0, 0.2126], ["Te", "9e", 0.5, 0, 0], ["Te", "18h", 0.162, 0.838, 0.5481]], "relaxed_in": "r²SCAN+rVV10", "starting_structure": "an ordered model of a disordered alloy, made by putting other elements into a structure from the Materials Project or the Crystallography Open Database and relaxing it with the learned potential PET-OMat"}, "values": {"mean_charges_e": {"Bi": 0.77, "Sb": 0.61, "Te": -0.49}, "charges_of_unlike_sites_e": {"Te1": -0.67, "Te2": -0.44, "Te3": -0.62, "Te4": -0.41}, "mean_basin_volumes_Å3": {"Bi": 27.1, "Sb": 26.1, "Te": 39.6}}, "ground_state": {"method": "r²SCAN+rVV10", "program": "our DFT code", "energy_above_hull_meV_per_atom": 0, "magnetic_order": "none"}, "run_times": {"this_property": ["Our DFT code, r²SCAN+rVV10 single point with Bader charges (20 atoms, 108 k-points): 38 s on 16 vCPUs (Intel Xeon)."]}}